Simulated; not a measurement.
{"formula": "C20H12N6O2", "space_group": "P2_1/c", "property": "effective masses", "method": {"name": "r²SCAN+rVV10 without spin–orbit coupling or phonons, as the bare bands' conductivity masses, averaged over each edge's carriers at 300 K", "program": "The DFT code and BoltzTraP2 26.3.1", "known_error": "We have no test on crystals of molecules or on bands as narrow as its electrons', whose masses depend strongly on the functional, and whose real carriers often hop as small polarons."}, "notes": ["A carrier's mass is the harmonic mean over directions.", "The distance to the next band is the least at one k-point, among the states within 0.1 eV of the edge.", "Values are capped at 50 mₑ. A heavier mass is only rough, and the interpolation's noise can make it far too light.", "Coordinates of k are in the reciprocal axes of the conventional cell.", "The remaining notes are on the crystal's structure and ground state.", "In a crystal of molecules, the gap in r²SCAN+rVV10 was typically 35 to 45% narrower than by G₀W₀ in our tests."], "structure": {"cell": {"a": 6.292, "b": 7.269, "c": 17.913, "beta": 103.2}, "sites": [["C", "4e", 0.0207, 0.0348, 0.1783], ["C", "4e", 0.0332, 0.0338, 0.4265], ["C", "4e", 0.1133, 0.5143, 0.6181], ["C", "4e", 0.1464, 0.0657, 0.5648], ["C", "4e", 0.1809, 0.1001, 0.4916], ["C", "4e", 0.3017, 0.5928, 0.7668], ["C", "4e", 0.3117, 0.6084, 0.6344], ["C", "4e", 0.372, 0.2007, 0.4839], ["C", "4e", 0.4096, 0.6473, 0.7109], ["C", "4e", 0.4048, 0.669, 0.5719], ["H", "4e", 0.0297, 0.0201, 0.0602], ["H", "4e", 0.059, 0.0579, 0.3694], ["H", "4e", 0.1339, 0.608, 0.3334], ["H", "4e", 0.2607, 0.1187, 0.6148], ["H", "4e", 0.3704, 0.6239, 0.8269], ["H", "4e", 0.4357, 0.2192, 0.7737], ["O", "4e", 0.4024, 0.2395, 0.4129], ["N", "4e", 0.1108, 0.5036, 0.7517], ["N", "4e", 0.3235, 0.653, 0.4986], ["N", "4e", 0.4674, 0.7379, 0.4623]], "relaxed_in": "r²SCAN+rVV10", "starting_structure": "a measured one from the Crystallography Open Database"}, "values": {"electron_mass_mₑ": 4.1, "electron_masses_by_direction_mₑ": {"at 5° from a": 1.6, "along b": 13, "at 5° from the normal to the ab plane": 21}, "electron_density_of_states_mass_mₑ": 4.3, "effective_density_of_conduction_states_at_300_K_per_cm3": 2.2e+20, "conduction_bottom_at": "Γ", "distance_to_the_next_conduction_band_eV": 0.0, "hole_mass_mₑ": 1.9, "hole_masses_by_direction_mₑ": {"along b": 1.0, "along a": 1.7, "normal to the ab plane": "over 50"}, "hole_density_of_states_mass_mₑ": 6.9, "effective_density_of_valence_states_at_300_K_per_cm3": 4.6e+20, "valence_top_at": "zone-boundary point k = (0.5, 0.5, −0.5)", "distance_to_the_next_valence_band_eV": 0.0}, "ground_state": {"method": "r²SCAN+rVV10", "program": "dft", "energy_above_hull_meV_per_atom": 289, "magnetic_order": "none"}, "notes_on_the_results": {"notes": ["Holes, whose edge lies at the zone-boundary point k = (0.5, 0.5, −0.5): 1.03 mₑ along b, 1.66 along a and over 250 normal to the ab plane, with a harmonic mean of 1.90. Their density-of-states mass, with all bands and valleys, is 6.92 mₑ. Two bands meet at the edge, to within 5 meV.", "The remaining notes are on the crystal's structure and ground state.", "Its volume ends 6% smaller than in the measured structure from which it began. The calculation leaves out thermal and zero-point expansion."]}, "run_times": {"this_property": ["r²SCAN+rVV10 single point with band energies, 7 runs (80 atoms, 12 k-points): from 9 s (bands at 1 k-point) to 1.8 min (bands at 320 k-points) on 16 vCPUs, summing to 6.9 min.", "BoltzTraP2, band interpolation and Boltzmann transport (80 atoms, 4 bands, 684 irreducible k-points): 11 s on 4 vCPUs (AMD EPYC).", "Together these used 1.9 vCPU-hours."]}}